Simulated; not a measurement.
{"conductor": "Rh (fcc)", "boundary": "Σ3 (111)[1-10] symmetric tilt boundary (the coherent twin)", "disorientation_deg": 60.0, "guest": "F", "series": ["The resistance that guests add to the Σ3 (111)[1-10] symmetric tilt boundary of Rh (fcc)", "The resistance that F adds to conductors' grain boundaries"], "method": "Landauer transmission at zero bias between two semi-infinite perfect crystals, from plane-wave PAW DFT in our DFT code, in r²SCAN, PBEsol and LAK (the meta-GGA of Lebeda, Aschebrock and Kümmel), all on one structure. The junction's potential comes from a slab of 69 atoms, with about 15 Å or more of each crystal, k-points that span 38 Å or more, a Gaussian smearing of 0.1 eV and no search for lower electronic states. Each crystal's potential comes from a bulk run of its own. The plane waves fade out smoothly around 570 eV in r²SCAN, 510 eV in PBEsol and 570 eV in LAK. The conductance per area, G, is averaged over the electrons' energies at 300 K, with the atoms at rest, and is summed over 816 inequivalent k-points in r²SCAN, which the program refined. With G₁ and G₂ the perfect crystals' ballistic conductances, the specific resistance is 1/G − (1/G₁ + 1/G₂)/2, a formula that takes the arriving electrons' directions to be randomised. 1 fΩ m² is 10⁻¹⁵ Ω m². Those sizes and methods are of the cell with 5.33 guests per nm². The clean boundary has the same cutoffs, in its own repeat.", "structure_found_by": "The clean boundary is flat, ordered and at 0 K. 3,485 trials on interatomic potentials, ranked by the learned potential PET-MAD, proposed its forms. r²SCAN relaxed the best in a periodic bicrystal, whose boundaries are about 13 Å apart, and this is the lowest that ended soundly, or the simplest that ties with it. It was then set between two perfect crystals at r²SCAN's lattice, which were held at the offset of that bicrystal's grains, and r²SCAN relaxed the 20 Å between them again, in a slab with about 7 Å or more of each. At 1.33 guests per nm², a learned potential proposed the guest's sites, r²SCAN relaxed 8 of them, and the lowest sound one was taken. Each denser cell starts from that site in a smaller repeat, with no new search, so it needn't be the lowest form at its coverage, and whether it would form wasn't calculated. Every cell was relaxed as a bicrystal with guests at one of its two boundaries, whose grains could part and slide, and then between perfect crystals as the clean one was. The guests are an ordered array, and not a random one. The dilute guest had no moment over 0.1 μB, so no cell has spin.", "tests": "On 15 ordered grain boundaries in 11 conductors, 25 Å of each crystal in the slab changed the resistance by at most 0.5%. Relaxing a region about 10 Å thicker around each of those boundaries changed its resistance by at most 2%. As a second code, SIESTA with TBtrans repeated 200 of our smaller ordered boundaries in PBEsol, on the same structures and by the same formula. Of those, 95 had a guest, and 183 were drawn at random. It gave no result on 2 more. Our DFT code's whole resistance differed from SIESTA's by a median 1.3%, and by at most 20%. In seven null tests, in which the guest was the host's own atom in a shaken supercell, the resistance came within 1.5% of the clean boundary's, and our margin for a real change is twice that. Without the refined run, what the guests add in the main method moved by a median 0.2% of the clean boundary's resistance, and by at most 3%, in 51 cells of 19 cases. A null test at copper's coherent twin was then 3.6% off, so without that run the margin is 7% at a boundary that reflects under a tenth.", "lab_check": "We found no usable measurement of what a known amount of an impurity adds to a boundary's resistance. On elemental metals' clean boundaries this method missed its lab check, as in earlier studies, since real polycrystals resisted up to several times as much.", "the_dilute_site": {"about": "In r²SCAN, PBEsol and RPBE, on r²SCAN's structures, scaled to each method's lattice, at a fixed length and at 0 K. A negative energy favours the boundary over the guest's lowest site in the bulk. In 20 tests, twice the area moved such an energy by about 0.04 eV on average (3 to 6% of the mean size), and by 0.2 eV at most. The lab check above isn't of these energies.", "sort": "in place of Rh", "distance_from_the_boundary's_plane_A": 0.53, "segregation_energy_eV": {"r²SCAN": -0.17, "PBEsol": -0.18, "RPBE": -0.16}}, "by_coverage": [{"guests_per_nm2": 1.33, "guests'_spacing_along_their_rows_and_between_those_A": [9.3, 8.1], "doubts": ["Some of these results are doubtful; see the notes after them."], "results": {"r²SCAN": {"specific_resistance_fOhm_m2": 0.172, "conductance_per_fOhm_m2": 1.602, "perfect_crystal's_ballistic_conductance_per_fOhm_m2": 2.21, "percent_of_channels_reflected": 27.6, "program's_estimate_of_the_k_sum's_error_in_the_conductance_percent": 0.8}, "PBEsol": {"specific_resistance_fOhm_m2": 0.176, "conductance_per_fOhm_m2": 1.585, "perfect_crystal's_ballistic_conductance_per_fOhm_m2": 2.2, "percent_of_channels_reflected": 28.0, "program's_estimate_of_the_k_sum's_error_in_the_conductance_percent": 0.8}, "LAK": {"specific_resistance_fOhm_m2": 0.166, "conductance_per_fOhm_m2": 1.633, "perfect_crystal's_ballistic_conductance_per_fOhm_m2": 2.24, "percent_of_channels_reflected": 27.0, "program's_estimate_of_the_k_sum's_error_in_the_conductance_percent": 1.0}}, "clean_boundary's_specific_resistance_fOhm_m2": {"r²SCAN": 0.0737, "PBEsol": 0.078, "LAK": 0.0672}, "added_resistance_fOhm_m2": {"r²SCAN": 0.0985, "PBEsol": 0.0985, "LAK": 0.0983}, "added_as_percent_of_the_clean": {"r²SCAN": 134, "PBEsol": 126, "LAK": 146}, "agreement": "All 3 methods with a value have it raise the resistance, by 126% to 146%.", "in_r²SCAN": {"guest's_neighbours_within_1.25_times_its_shortest_bonds_A": {"Rh": [2.33, 2.33, 2.33, 2.75, 2.75, 2.75, 2.75, 2.75, 2.75]}, "widening_over_the_clean_boundary_A": -0.01, "grains'_slide_from_the_start_A": 0.0, "largest_change_in_a_distance_under_3.5_A_from_the_start_A": 0.01, "guest's_Bader_charge_e": -0.69}, "notes_on_the_results": {"doubts": ["In r²SCAN and PBEsol and LAK this cell or the clean one lacks the second, refined self-consistent run, so their difference is less sure."]}}, {"guests_per_nm2": 3.2, "guests'_spacing_along_their_rows_and_between_those_A": [4.7, 6.7], "doubts": ["Some of these results are doubtful; see the notes after them."], "results": {"r²SCAN": {"specific_resistance_fOhm_m2": 0.301, "conductance_per_fOhm_m2": 1.327, "perfect_crystal's_ballistic_conductance_per_fOhm_m2": 2.21, "percent_of_channels_reflected": 40.0, "program's_estimate_of_the_k_sum's_error_in_the_conductance_percent": 0.7}, "PBEsol": {"specific_resistance_fOhm_m2": 0.308, "conductance_per_fOhm_m2": 1.311, "perfect_crystal's_ballistic_conductance_per_fOhm_m2": 2.2, "percent_of_channels_reflected": 40.4, "program's_estimate_of_the_k_sum's_error_in_the_conductance_percent": 0.8}, "LAK": {"specific_resistance_fOhm_m2": 0.292, "conductance_per_fOhm_m2": 1.352, "perfect_crystal's_ballistic_conductance_per_fOhm_m2": 2.24, "percent_of_channels_reflected": 39.5, "program's_estimate_of_the_k_sum's_error_in_the_conductance_percent": 0.7}}, "clean_boundary's_specific_resistance_fOhm_m2": {"r²SCAN": 0.0737, "PBEsol": 0.078, "LAK": 0.0672}, "added_resistance_fOhm_m2": {"r²SCAN": 0.228, "PBEsol": 0.231, "LAK": 0.225}, "added_as_percent_of_the_clean": {"r²SCAN": 309, "PBEsol": 296, "LAK": 335}, "agreement": "All 3 methods with a value have it raise the resistance, by 296% to 335%.", "in_r²SCAN": {"guest's_neighbours_within_1.25_times_its_shortest_bonds_A": {"Rh": [2.31, 2.31, 2.4, 2.67, 2.67, 2.75, 2.75, 2.79, 2.79]}, "widening_over_the_clean_boundary_A": -0.04, "grains'_slide_from_the_start_A": 0.01, "largest_change_in_a_distance_under_3.5_A_from_the_start_A": 0.11, "guest's_Bader_charge_e": -0.69}, "notes_on_the_results": {"doubts": ["In r²SCAN and PBEsol and LAK this cell or the clean one lacks the second, refined self-consistent run, so their difference is less sure."]}}, {"guests_per_nm2": 5.33, "guests'_spacing_along_their_rows_and_between_those_A": [4.7, 4.0], "doubts": ["Some of these results are doubtful; see the notes after them."], "results": {"r²SCAN": {"specific_resistance_fOhm_m2": 0.487, "conductance_per_fOhm_m2": 1.065, "perfect_crystal's_ballistic_conductance_per_fOhm_m2": 2.21, "percent_of_channels_reflected": 51.9, "program's_estimate_of_the_k_sum's_error_in_the_conductance_percent": 1.0}, "PBEsol": {"specific_resistance_fOhm_m2": 0.497, "conductance_per_fOhm_m2": 1.05, "perfect_crystal's_ballistic_conductance_per_fOhm_m2": 2.2, "percent_of_channels_reflected": 52.2, "program's_estimate_of_the_k_sum's_error_in_the_conductance_percent": 0.8}, "LAK": {"specific_resistance_fOhm_m2": 0.475, "conductance_per_fOhm_m2": 1.083, "perfect_crystal's_ballistic_conductance_per_fOhm_m2": 2.23, "percent_of_channels_reflected": 51.4, "program's_estimate_of_the_k_sum's_error_in_the_conductance_percent": 1.0}}, "clean_boundary's_specific_resistance_fOhm_m2": {"r²SCAN": 0.0737, "PBEsol": 0.078, "LAK": 0.0672}, "added_resistance_fOhm_m2": {"r²SCAN": 0.413, "PBEsol": 0.419, "LAK": 0.407}, "added_as_percent_of_the_clean": {"r²SCAN": 561, "PBEsol": 537, "LAK": 606}, "agreement": "All 3 methods with a value have it raise the resistance, by 537% to 606%.", "in_r²SCAN": {"guest's_neighbours_within_1.25_times_its_shortest_bonds_A": {"Rh": [2.39, 2.39, 2.39, 2.72, 2.72, 2.72, 2.72, 2.72, 2.72]}, "widening_over_the_clean_boundary_A": -0.06, "grains'_slide_from_the_start_A": 0.0, "largest_change_in_a_distance_under_3.5_A_from_the_start_A": 0.11, "guest's_Bader_charge_e": -0.7}, "notes_on_the_results": {"doubts": ["In r²SCAN and PBEsol and LAK this cell or the clean one lacks the second, refined self-consistent run, so their difference is less sure."]}}], "the_boundary": {"about": "In r²SCAN, for the clean boundary in the periodic bicrystal. A bond joins atoms within 3.24 Å. An atom is disturbed if its neighbours lie, as a root mean square, over a tenth of the shortest bond from their places in either grain. So small an energy is sensitive to the k-points. ", "lattice_constants_A": [3.801, 3.801, 3.801], "energy_J_m2": 0.133, "excess_volume_A3_per_A2": 0.0, "repeat's_area_A2": 6.3, "the_boundary's_plane_is": "a mirror", "disturbed_atoms_per_nm2": 16.0, "net_bonds_missing_per_nm2": 0.0, "shortest_distances_A": {"bicrystal": {"Rh–Rh": 2.68}, "bulk": {"Rh–Rh": 2.69}}}, "structure_at_5.33_guests_per_nm2": {"guest's_place_among_the_atoms_between_counted_from_0": 12, "repeat_in_the_plane_A": [[4.0312, 2.3274, 0.0], [-4.0312, 2.3274, 0.0]], "lower_crystal": {"fills_the_heights_below_A": 3.29, "vectors_A": [[1.3437, -2.3274, 0.0], [2.6874, 0.0, 0.0], [1.3437, -0.7758, 2.1943]], "atoms_A": [["Rh", 2.013, 1.164, 6.581]]}, "atoms_between_A": [["Rh", 0.669, 1.937, 4.393], ["Rh", 3.354, 1.941, 4.394], ["Rh", -2.016, 1.941, 4.394], ["Rh", 2.013, 1.164, 6.582], ["Rh", -0.674, 1.164, 6.582], ["Rh", 0.669, 3.491, 6.608], ["Rh", 0.669, 0.394, 8.78], ["Rh", 2.018, 2.713, 8.78], ["Rh", -0.68, 2.713, 8.78], ["Rh", -1.978, 1.963, 10.948], ["Rh", 3.317, 1.963, 10.948], ["Rh", 0.67, 1.894, 10.948], ["F", 0.671, 3.492, 12.726], ["Rh", 2.014, 1.164, 13.162], ["Rh", -0.674, 1.164, 13.162], ["Rh", -2.022, 1.937, 15.293], ["Rh", 3.363, 1.937, 15.293], ["Rh", 0.671, 1.946, 15.293], ["Rh", -0.677, 2.714, 17.485], ["Rh", 0.671, 0.393, 17.485], ["Rh", 2.018, 2.714, 17.485], ["Rh", 0.671, 3.492, 19.645], ["Rh", 2.014, 1.165, 19.685], ["Rh", -0.673, 1.165, 19.685], ["Rh", 0.671, 1.943, 21.867], ["Rh", -2.019, 1.939, 21.867], ["Rh", 3.36, 1.939, 21.867]], "upper_crystal": {"fills_the_heights_above_A": 22.97, "vectors_A": [[-1.3437, 2.3274, 0.0], [-2.6874, 0.0, 0.0], [-1.3437, 0.7758, 2.1943]], "atoms_A": [["Rh", 2.014, 1.165, 19.679]]}}, "run_times": ["r²SCAN relaxation between two leads, in our DFT code, 2 runs (15 to 45 atoms): 10 to 139 s each on 16 vCPUs (AMD EPYC).", "r²SCAN relaxation of a bicrystal and its third vector, in our DFT code, 2 runs (144 atoms): 62 to 440 s each on 32 vCPUs (AMD EPYC 9755).", "r²SCAN relaxation between two leads, in our DFT code, 2 runs (75 to 180 atoms): 211 to 922 s each on 32 vCPUs (AMD EPYC, Intel Xeon).", "r²SCAN transmission in our DFT code, 2 runs (115 to 276 atoms): 139 to 516 s each on one H100.", "PBEsol transmission in our DFT code, 2 runs (115 to 276 atoms): 96 to 472 s each on one H100.", "LAK transmission in our DFT code, 2 runs (115 to 276 atoms): 111 to 378 s each on one H100.", "r²SCAN transmission in our DFT code, 2 runs (23 to 69 atoms): 140 to 941 s each on 16 vCPUs (AMD EPYC).", "PBEsol transmission in our DFT code, 2 runs (23 to 69 atoms): 187 to 1,780 s each on 16 vCPUs (Intel Xeon Platinum 8488C).", "LAK transmission in our DFT code, 2 runs (23 to 69 atoms): 253 to 1,302 s each on 16 vCPUs (AMD EPYC, Intel Xeon 6975P-C).", "r²SCAN relaxation of a bicrystal and its third vector, in our DFT code, 4 runs (36 to 60 atoms): 16 to 210 s each on 16 vCPUs (Intel Xeon 6975P-C, Intel Xeon Platinum 8488C)."]}